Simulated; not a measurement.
{"formula": "Fe7Zn", "space_group": "I4/mmm", "property": "optical response and colour of a metal", "method": {"name": "r²SCAN", "program": "dft", "known_error": "In our tests on 21 metals, its reflectance near 633 nm missed the measured one by 4 percentage points in the median, but by 19 to 28 in copper, TiN and AuAl₂, and in an earlier test by 38 in VN."}, "notes": ["The spectrum is that of independent particles, without local fields or spin–orbit coupling. The free electrons' damping isn't calculated, but taken as 0.1 eV. The transitions between bands are smeared by 0.1 eV, and their lifetimes, which would smooth peaks and dips, are left out.", "A reflectance is a flat surface's at normal incidence, and the colour is that of its mirror reflection in daylight. They and ε are means over polarisations. The film is free-standing and has that mean ε, and the sunlight is AM1.5G. The sphere is far smaller than the wavelength, and a value for a range is a mean over photon energy. The dip is the lowest clear local minimum from 390 to 750 nm, and its place is only rough.", "These are the figures of the magnetic order that is given, and can change much with that order. The plasma energy and colour can be far off if the moments are false.", "The lowest plasmon is taken as the first energy at which ε₁ rises through zero with an ε₂ under 2, or under 5 if that zero is sharp. The strongest peak of energy loss can lie far higher. Over 8 eV ε₁ often grazes zero, so the plasmon can be many eV wide, and another zero could have counted. Its energy hasn't been tested against measurement.", "The remaining notes are on the crystal's structure and ground state.", "r²SCAN puts the magnetic metals Cr, Fe and Co too low in energy beside many of their compounds, so one that has been made can seem unstable, most of all where that element is among its competing phases.", "r²SCAN can give a metal moments that are too large, or that the real one lacks, and can choose the wrong order."], "values": {"unscreened_plasma_energy_of_free_electrons_eV": 5.01, "least_unscreened_plasma_energy_over_polarisations_eV": 4.88, "polarisation_of_plasmon_and_onset": "none, as they are those of the mean ε", "lowest_plasmon_eV": 15.82, "interband_onset_eV": null, "reflectance_percent": {"450 nm": 49, "550 nm": 51, "633 nm": 54, "650 nm": 55}, "permittivity_at_633_nm": {"ε1": -2.9, "ε2": 16}, "dip_in_reflectance": {"wavelength_nm": 470, "reflectance_percent": 49}, "interband_ε2": {"0.5 eV": 94, "0.75 eV": 56, "1 eV": 39, "1.25 eV": 23, "1.5 eV": 18, "2 eV": 16, "3 eV": 17, "5 eV": 5.4}, "plasmonic_quality_−ε1/ε2_at_633_nm": 0.18, "colour_CIELAB": {"L*": 77, "a*": 2, "b*": 2, "C*": 3}, "sunlight_absorbed_by_an_opaque_piece_percent": 37, "daylight_through_a_10_nm_film_percent": 27, "width_of_hyperbolic_range_eV": 0.0, "absorption_of_a_small_sphere_in_water_um2_per_um3": {"400 to 700 nm": 16, "700 to 1350 nm": 5.4}, "mean_interband_ε2_from_800_to_2500_nm": 42}, "structure": {"cell": {"a": 4.057, "c": 11.558}, "sites": [["Fe", "2a", 0, 0, 0], ["Fe", "4e", 0, 0, 0.2491], ["Fe", "8g", 0, 0.5, 0.1269], ["Zn", "2b", 0, 0, 0.5]], "relaxed_in": "r²SCAN", "starting_structure": "a calculated one from the Alexandria database"}, "ground_state": {"method": "r²SCAN", "program": "dft", "energy_above_hull_meV_per_atom": 18, "magnetic_order": "ferromagnetic"}, "notes_on_the_results": {"notes": ["The free electrons' plasma energy is 5.01 eV (5.1 across c and 4.9 along c). The mean ε₁ first rises through zero at 2.55 eV, but with an ε₂ of 15 that is too damped to count as a plasmon. The lowest zero that is sharp, or has little loss, is the plasmon at 15.82 eV.", "Up to 8 eV, the mean ε₂ of the transitions between bands has a local peak of 5.3 at 7.3 eV. It is already over 1 at 0.3 eV, the lowest energy that is looked at, so no onset is given. A clear window, in which it stays under 1 just above the plasmon, is looked for only where the plasmon lies under 5 eV.", "At 633 nm, depending on the polarisation, it reflects 55% across c and 52% along c, a contrast of 3 points.", "The absorption of a small sphere of it in water has no strong, clear peak between 0.5 and 5 eV, but rises to 100 μm² per μm³ by 5 eV. The sphere's plasmon needs ε₁ near −3.5 and a small ε₂.", "From 2.43 eV to 2.82 eV, ε₁ is negative for one polarisation and positive for another, and that is the widest of several such stretches. But to count as hyperbolic it has to be larger in size than ε₂ in both, and no such range is 0.05 eV wide. Within that stretch it comes nearest at 2.62 eV, where ε is 1.3 + 15i across c and −1.3 + 15i along c."]}, "run_times": {"this_property": ["r²SCAN single point with independent-particle optics (8 atoms, 864 k-points, 142 bands, k·p interpolation between the k-points, spin-polarised): 4.5 min on 4 vCPUs (AMD EPYC)."]}}